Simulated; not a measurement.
{"formula": "Ti8Bi2Te", "space_group": "C2/m", "property": "magnetic moments under pressure", "method": {"name": "r²SCAN, from cells of slightly less and more volume with the shape and atoms relaxed, at 0 K", "program": "dft", "known_error": "In our tests of r²SCAN on three strongly magnetic metals, the net moment's fall with pressure was within 12% of the measured one in two of them, but three times too small in YFe₂, and in 29 crystals whose d ln m/d ln V was 1 or more, another meta-GGA found no magnetic order in half, and typically differed by a factor of two in the rest."}, "notes": ["The values leave out spin–orbit coupling.", "The remaining notes are on the crystal's structure and ground state.", "r²SCAN can give a metal moments that are too large, or that the real one lacks, and can choose the wrong order."], "caution": "The crystal's structure or ground state is in some doubt; see the notes after the results.", "values": {"log_moment_slope_with_log_volume": 3.03, "hydrostatic_bulk_modulus_GPa": 101}, "structure": {"cell": {"a": 16.151, "b": 4.854, "c": 5.292, "beta": 94.7}, "sites": [["Ti", "4i", 0.0875, 0, 0.5297], ["Ti", "4i", 0.1715, 0, 0.1051], ["Ti", "4i", 0.2645, 0, 0.6596], ["Ti", "4i", 0.453, 0, 0.739], ["Bi", "4i", 0.3514, 0, 0.2068], ["Te", "2a", 0, 0, 0]], "relaxed_in": "r²SCAN", "starting_structure": "a calculated one from the Alexandria database"}, "ground_state": {"method": "r²SCAN", "program": "dft", "energy_above_hull_meV_per_atom": 79, "magnetic_order": "ferrimagnetic"}, "notes_on_the_results": {"notes": ["With 2% less and more volume (steps of 0.02 in ln V), and the shape and atoms relaxed, in the same magnetic order, the pressure changes by +2.11 and −1.92 GPa, which is a bulk modulus of 101 GPa. Each 1% of volume changes a by 0.36%, b by 0.26% and c by 0.38%, and the angles too.", "The integral of the spin density's size, which is 0.65 μB per atom, changes by −6.15% when squeezed and by +5.98% when stretched, so d ln m/d ln V is 3.03. The net moment changes by −0.022 and +0.023 μB per formula unit.", "The remaining notes are on the crystal's structure and ground state.", "In its magnetic order, a distortion shifts atoms by up to 0.03 Å, which is averaged out in the structure that is given."]}, "run_times": {"this_property": ["r²SCAN relaxation in a fixed cell, 9 runs (11 atoms, 420 k-points, spin-polarised): from 2.6 min (3 steps) to 5.2 min (4 steps) on 16 vCPUs (Intel Xeon), summing to 32 min."]}}